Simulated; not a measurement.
{"series": "Pt(CH3)3(Cp)* → Pt(cyclo[CCHCHCHCH])(CH3)3* + H* (Cp is cyclopentadienyl, C5H5), on the clean faces of conductors", "what_changes": "the face", "about": "These values are gathered from the members' own records, and the series may have further members that aren't given here. A pair of members is compared in the methods that have both. The methods disagree on it if two put it in opposite orders, each by more than any stated margin, and it's otherwise too close to tell if one is within that margin. Signs are counted likewise. A percentage is null where the mean size is within the margin. Agreement between methods doesn't show that they're right.", "quantities": [{"quantity": "the reaction's energy, in eV", "methods_and_checks": ["Plane-wave PAW DFT. rev-vdW-DF2 made the structures and vibrations, from starts that learned potentials proposed, and r²SCAN+rVV10, optB88-vdW and RPBE are single points on those structures. optB88-vdW is close kin to rev-vdW-DF2, so their agreement shows little, and RPBE has no dispersion, so it binds large fragments too weakly. A star marks what is adsorbed. Each fragment is alone in its cell on a clean face, where a film that grows is crowded and rough. Energies are electronic, with no zero-point energy unless they say so. Against 9 binding energies of H, O and small molecules on Ru, Rh and Ir, derived from measurements, the mean absolute error was 0.33 eV (29% of the mean size) in rev-vdW-DF2, 0.49 (43%) in r²SCAN+rVV10, 0.33 (29%) in optB88-vdW and 0.29 (25%) in RPBE. In rev-vdW-DF2, all of them were too strong. RPBE's error is mostly that of NH₃ and two alkanes, which it binds too weakly or not at all. In rev-vdW-DF2, 7 differences between them of over 0.2 eV (0.61 on average) were 25% off, and 100% had the right sign. So rev-vdW-DF2 missed our pass mark (0.2 eV and 25%, with differences under 50% off and 85% right in sign). Trends between faces are barely tested. No measured case had a halogen, a precursor or a large ligand, or was on Mo or a compound. In all 26 whole reactions that were checked against tabulated enthalpies (of metal halides, carbonyls and RuO₄), all four methods put the way from the gaseous precursor to the film too far uphill, by a mean 1.6 to 1.9 eV a molecule (47% to 57% of the mean size). Their spread doesn't show this error, and how it's shared among the steps is unknown."], "members": [{"member": "Pt(111)", "note": "Pt(CH3)3(Cp)* is taken as it lands from the gas, with no full bond from its Pt to the slab. A form with one may be much lower, and may be the one in which it lands on another face. Pt(cyclo[CCHCHCHCH])(CH3)3* has a ring that lies on the slab, and holds its Pt by only one carbon, so it's well on the way to splitting. Pt(cyclo[CCHCHCHCH])(CH3)3* has a pose 0.35 eV lower in rev-vdW-DF2 that counts as broken, though its Pt–C distance is only 2.69 Å, so its energy depends on where a bond is taken to end.", "rev-vdW-DF2": -1.62, "r²SCAN+rVV10": -1.93, "optB88-vdW": -1.46, "RPBE": -0.66}, {"member": "PtSi(011)", "note": "Pt(CH3)3(Cp)* is taken as it lands from the gas, with no full bond from its Pt to the slab. A form with one may be much lower, and may be the one in which it lands on another face.", "rev-vdW-DF2": -1.56, "r²SCAN+rVV10": -1.93, "optB88-vdW": -1.61, "RPBE": -0.95}], "agreement": {"margin": 0.05, "all methods but RPBE": {"on_each_member's_sign": {"agree": 2, "disagree": 0}, "on_each_pair's_order": {"agree": 0, "disagree": 1}}, "all methods": {"on_each_member's_sign": {"agree": 2, "disagree": 0}, "on_each_pair's_order": {"agree": 0, "disagree": 1}}, "r²SCAN+rVV10 against rev-vdW-DF2": {"on_each_member's_sign": {"agree": 2, "disagree": 0}, "on_each_pair's_order": {"agree": 0, "disagree": 0, "too_close_to_tell": 1}, "mean_difference": -0.34, "mean_absolute_difference_as_percent_of_the_mean_size": 21.4, "mean_absolute_difference_in_changes_between_members_as_percent_of_their_mean_size": 100.0}, "optB88-vdW against rev-vdW-DF2": {"on_each_member's_sign": {"agree": 2, "disagree": 0}, "on_each_pair's_order": {"agree": 0, "disagree": 1}, "mean_difference": 0.055, "mean_absolute_difference_as_percent_of_the_mean_size": 6.6, "mean_absolute_difference_in_changes_between_members_as_percent_of_their_mean_size": 350.0}, "RPBE against rev-vdW-DF2": {"on_each_member's_sign": {"agree": 2, "disagree": 0}, "on_each_pair's_order": {"agree": 0, "disagree": 1}, "mean_difference": 0.785, "mean_absolute_difference_as_percent_of_the_mean_size": 49.4, "mean_absolute_difference_in_changes_between_members_as_percent_of_their_mean_size": 583.3}}}, {"quantity": "the barrier, as the rise from the reactants to the highest of them, the top and the products, in eV", "methods_and_checks": ["Plane-wave PAW DFT. rev-vdW-DF2 made the structures and vibrations, from starts that learned potentials proposed, and r²SCAN+rVV10, optB88-vdW and RPBE are single points on those structures. optB88-vdW is close kin to rev-vdW-DF2, so their agreement shows little, and RPBE has no dispersion, so it binds large fragments too weakly. A star marks what is adsorbed. Each fragment is alone in its cell on a clean face, where a film that grows is crowded and rough. Energies are electronic, with no zero-point energy unless they say so. Against 15 barriers of small molecules on Ru, Rh, Ir and NiAl, derived from measurements (three are those of functionals that match molecular beams, one of them RPBE), the mean absolute error was 0.41 eV (46% of the mean size) in rev-vdW-DF2, 0.50 (55%) in r²SCAN+rVV10, 0.35 (39%) in optB88-vdW and 0.16 (18%) in RPBE. On average rev-vdW-DF2 put the 7 from the gas 0.56 eV (77%) too low, the 5 splittings on the surface 0.29 eV (31%) too low and the 3 recombinations 0.28 eV (22%) too high. In rev-vdW-DF2, 29 differences between them of over 0.2 eV (0.87 on average) were 58% off, and 86% had the right sign. So rev-vdW-DF2 missed our pass mark (0.2 eV and 25%, with differences under 50% off and 85% right in sign). RPBE met it. Trends between faces are barely tested. No measured case had a halogen, a precursor or a large ligand, or was on Mo or a silicide. In all 26 whole reactions that were checked against tabulated enthalpies (of metal halides, carbonyls and RuO₄), all four methods put the way from the gaseous precursor to the film too far uphill, by a mean 1.6 to 1.9 eV a molecule (47% to 57% of the mean size). Their spread doesn't show this error, and how it's shared among the steps is unknown."], "members": [{"member": "Pt(111)", "note": "Pt(CH3)3(Cp)* is taken as it lands from the gas, with no full bond from its Pt to the slab. A form with one may be much lower, and may be the one in which it lands on another face. Pt(cyclo[CCHCHCHCH])(CH3)3* has a ring that lies on the slab, and holds its Pt by only one carbon, so it's well on the way to splitting. Pt(cyclo[CCHCHCHCH])(CH3)3* has a pose 0.35 eV lower in rev-vdW-DF2 that counts as broken, though its Pt–C distance is only 2.69 Å, so its energy depends on where a bond is taken to end. ", "rev-vdW-DF2": 0.56, "r²SCAN+rVV10": 0.63, "optB88-vdW": 0.52, "RPBE": 0.57}, {"member": "PtSi(011)", "note": "Pt(CH3)3(Cp)* is taken as it lands from the gas, with no full bond from its Pt to the slab. A form with one may be much lower, and may be the one in which it lands on another face.", "rev-vdW-DF2": 0.64, "r²SCAN+rVV10": 0.65, "optB88-vdW": 0.68, "RPBE": 0.96}], "agreement": {"margin": 0.05, "all methods but RPBE": {"on_each_member's_sign": {"agree": 2, "disagree": 0}, "on_each_pair's_order": {"agree": 0, "disagree": 0, "too_close_to_tell": 1}}, "all methods": {"on_each_member's_sign": {"agree": 2, "disagree": 0}, "on_each_pair's_order": {"agree": 0, "disagree": 0, "too_close_to_tell": 1}}, "r²SCAN+rVV10 against rev-vdW-DF2": {"on_each_member's_sign": {"agree": 2, "disagree": 0}, "on_each_pair's_order": {"agree": 0, "disagree": 0, "too_close_to_tell": 1}, "mean_difference": 0.04, "mean_absolute_difference_as_percent_of_the_mean_size": 6.7, "mean_absolute_difference_in_changes_between_members_as_percent_of_their_mean_size": 75.0}, "optB88-vdW against rev-vdW-DF2": {"on_each_member's_sign": {"agree": 2, "disagree": 0}, "on_each_pair's_order": {"agree": 1, "disagree": 0}, "mean_difference": 0.0, "mean_absolute_difference_as_percent_of_the_mean_size": 6.7, "mean_absolute_difference_in_changes_between_members_as_percent_of_their_mean_size": 100.0}, "RPBE against rev-vdW-DF2": {"on_each_member's_sign": {"agree": 2, "disagree": 0}, "on_each_pair's_order": {"agree": 1, "disagree": 0}, "mean_difference": 0.165, "mean_absolute_difference_as_percent_of_the_mean_size": 27.5, "mean_absolute_difference_in_changes_between_members_as_percent_of_their_mean_size": 387.5}}}]}